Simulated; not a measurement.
{"material": "amorphous SiO₂/largely crystalline HfO₂ with an oxide layer of 75% Sm and 25% Zr", "family": "dipole layers between amorphous silica and largely crystalline hafnia", "design": {"dopant": "Zr", "codopant": "Sm", "share": 75}, "added_cations_1e14_per_cm2": {"Sm": 5.44, "Zr": 1.81}, "method": "Learned potentials made this structure. NEP89 quenched the two films, and PET-MAD relaxed them, and then, with every mass set to 25 u, melted the middle of the stack at 5000 K, held it at 3200 K for 4.5 ps, cooled it to 1400 K in 9 ps and then to 100 K, and relaxed it. r²SCAN in our DFT code at 500 eV (PAW, Γ point, dipole correction) then relaxed it for up to 12 steps, towards 0.12 eV/Å. Atoms tagged 0 stayed where the potentials put them, and those tagged 2 moved as one body. The undoped stacks' and crystalline oxides' values were calculated beforehand in our DFT code, with the same PAW files. A threshold shift is the vacuum step of a blank, which is the same stack with a layer of HfO₂, less this stack's. The learned potential is poor for open 4f shells, so it melted Y in place of Sm, and only the DFT relaxation tells the two apart. There Sm is trivalent, with its 4f electrons held in the core, so their levels are left out of the gap.", "check_against_measurements": "This method missed its check: for six elements, differences between mean shifts were 0.32 V off, where 0.25 was allowed and predicting no change gives 0.44. That supports a large change's direction, and not its size. The other quantities are unchecked. No measured shift was compared for Sm. No measured shift was compared for Zr.", "limits": "There is no silicon channel, gate metal or fixed charge, and the layer was put at the interface by hand. The potentials have no explicit long-range electrostatics. PET-MAD's energies favour large dipoles more than r²SCAN's do, so it probably exaggerates differences between layers. The slab's free faces can set its gap. The melt's height is fixed by an assumed volume for each oxide, which the added thickness mostly repeats.", "note": "This is one small glass. Its step scatters from glass to glass by 0.6 to 1.2 V, depending on the layer, so only the mean of many is a prediction. A state's shares are as our DFT code divides it among the atoms, and another division would give other shares.", "caution": "Some of these results are doubtful; see the notes after them.", "zero_of_the_shifts": "The blank only adds HfO₂ to HfO₂, which should shift nothing, yet its vacuum step lies 0.26 ± 0.05 V from that of the stack with no layer, for an unknown cause. So the zero of these shifts is unsure by about that much, and those from the blank were mostly more negative than the measured ones.", "threshold_shift_of_all_cells_V": {"mean": -0.406, "standard_error": 0.067, "cells": 128, "mean_from_the_stack_with_no_layer": -0.142}, "r2SCAN": {"vacuum_step_hafnia_less_silica_eV": -2.295, "slab_gap_eV": 3.739, "highest_filled_state_shares": {"O": 0.96, "Si": 0.04, "Hf": 0.0, "Sm": 0.01, "Zr": 0.0}, "lowest_empty_state_shares": {"O": 0.42, "Si": 0.0, "Hf": 0.23, "Sm": 0.06, "Zr": 0.28}, "threshold_shift_V": 1.329, "largest_force_left_eV_per_angstrom": 0.095, "dopants": {"Sm": {"effective_coordination_number": 5.51, "oxygen_bond_angstrom": 2.33, "share_of_its_oxygens_on_Si": 0.52, "share_of_its_oxygens_on_Hf": 0.59}, "Zr": {"effective_coordination_number": 5.29, "oxygen_bond_angstrom": 2.063, "share_of_its_oxygens_on_Si": 0.44, "share_of_its_oxygens_on_Hf": 0.44}}, "Si_O_Si_bridges": 40, "oxygens_on_one_Si": 16, "O_O_bonds": 0}, "HSE06_on_that_structure": {"vacuum_step_hafnia_less_silica_eV": -2.441, "slab_gap_eV": 4.82}, "structure_from_the_learned_potentials": {"cell_angstrom": [10.5, 10.5, 29.0], "elements": "O Si Si Si O O O Si O O O O O O O Si O O Si Si O O Si O O Si O O Si O Si O Si O Si O O O Si O O O O O Si Si O O O Si O O O O Si O O Si O O O O O Si O Si O Si Si Si O O O O Hf O O O Hf Hf O Hf O Hf Hf O O Hf O O O O Hf O O O O Hf Hf O O O Hf O O Hf O O O O Hf O Hf Hf O O Hf Hf Hf O O O O O O O O O Hf O O Hf Hf Hf Hf O O O O Hf O O O O Sm O Zr Sm Sm O Zr O O O Sm O O O O O O O Sm Sm O", "tags": "000101011001010100111011011100010111100000010000100101010111101011000101121212111112222212121112122222221121222112121211212212111121221211222111111111111111111111111", "positions_angstrom": [[7.743, 0.365, 5.374], [9.655, 6.299, 7.993], [7.18, 1.645, 6.249], [8.394, 6.315, 10.748], [1.966, 5.513, 5.576], [2.293, 3.52, 9.39], [10.245, 7.582, 7.208], [3.215, 9.0, 9.78], [2.476, 3.196, 13.05], [6.762, 8.245, 5.179], [7.498, 1.3, 7.827], [1.689, 1.706, 10.987], [8.402, 5.485, 7.342], [0.331, 3.148, 14.98], [0.429, 5.288, 7.914], [6.656, 6.318, 15.449], [3.124, 0.401, 6.6], [3.268, 7.054, 7.338], [2.964, 7.358, 12.029], [2.94, 2.043, 11.973], [6.936, 7.058, 10.697], [9.973, 4.476, 5.622], [5.352, 7.127, 10.458], [4.549, 6.975, 11.856], [5.882, 6.712, 7.167], [9.096, 6.876, 13.751], [5.312, 10.151, 12.907], [7.106, 10.249, 9.942], [1.796, 0.036, 7.47], [5.55, 1.588, 6.05], [4.544, 6.226, 7.925], [7.614, 6.344, 14.163], [3.195, 3.532, 8.017], [9.273, 6.798, 9.474], [9.112, 3.348, 11.006], [2.882, 0.767, 13.136], [8.262, 4.71, 10.613], [1.057, 1.199, 8.365], [6.973, 10.341, 8.376], [4.412, 6.795, 5.04], [4.245, 4.676, 7.542], [9.366, 8.758, 5.188], [4.045, 2.17, 8.125], [4.846, 5.948, 9.484], [7.913, 9.271, 5.768], [8.308, 4.665, 5.945], [7.144, 5.593, 5.141], [2.264, 9.379, 8.516], [4.428, 2.182, 11.458], [2.872, 6.86, 5.76], [5.365, 10.351, 8.018], [4.74, 8.393, 9.59], [7.734, 9.245, 7.417], [2.389, 7.871, 10.594], [6.051, 6.814, 5.555], [10.114, 2.86, 9.776], [7.751, 3.126, 5.919], [3.776, 9.995, 12.538], [9.15, 6.776, 12.125], [4.344, 2.757, 15.518], [9.475, 8.279, 14.42], [1.903, 3.441, 7.005], [9.265, 4.163, 16.672], [0.908, 4.65, 6.482], [1.998, 6.172, 12.405], [4.726, 1.567, 16.551], [0.64, 10.018, 6.499], [0.274, 8.526, 6.008], [4.538, 0.976, 7.167], [1.137, 2.33, 9.578], [1.712, 7.989, 5.37], [10.183, 5.802, 14.398], [2.159, 5.285, 14.975], [2.177, 5.807, 22.139], [4.766, 2.428, 19.889], [10.15, 2.312, 21.932], [0.751, 0.486, 20.179], [2.178, 9.307, 22.142], [7.67, 4.42, 17.962], [4.788, 5.714, 19.844], [6.225, 5.844, 18.468], [9.964, 5.933, 19.783], [8.77, 4.225, 19.795], [3.643, 9.306, 23.539], [6.308, 0.563, 22.437], [7.423, 2.314, 22.14], [4.895, 5.812, 21.955], [6.308, 7.561, 22.438], [3.011, 9.66, 19.003], [4.938, 0.56, 23.912], [2.912, 2.038, 19.089], [7.754, 4.063, 23.956], [9.869, 9.352, 19.811], [8.648, 0.535, 19.924], [0.733, 0.685, 16.272], [7.42, 9.313, 22.142], [0.918, 5.848, 18.151], [3.643, 2.306, 23.539], [8.9, 2.311, 23.52], [10.192, 7.562, 23.887], [7.752, 0.564, 23.955], [10.148, 5.81, 21.932], [3.642, 5.806, 23.537], [4.895, 9.312, 21.956], [0.738, 4.121, 20.284], [9.746, 2.179, 16.501], [2.495, 7.556, 23.955], [2.041, 3.639, 16.865], [2.495, 4.056, 23.955], [4.938, 7.558, 23.912], [1.063, 0.556, 22.42], [5.776, 9.053, 18.198], [2.146, 3.956, 18.856], [1.063, 4.056, 22.417], [3.568, 4.103, 20.294], [2.495, 0.556, 23.96], [9.593, 2.315, 19.879], [8.9, 5.81, 23.52], [2.189, 7.656, 18.494], [6.074, 3.943, 20.221], [10.194, 4.058, 23.888], [0.815, 7.576, 20.235], [10.191, 0.561, 23.888], [4.938, 4.06, 23.913], [8.758, 7.616, 20.122], [4.896, 2.313, 21.956], [5.675, 0.56, 20.174], [3.043, 8.632, 13.087], [4.711, 9.176, 19.9], [6.076, 7.593, 20.325], [2.178, 2.305, 22.141], [7.328, 7.587, 18.585], [1.062, 7.557, 22.417], [8.899, 9.311, 23.52], [1.761, 0.561, 18.216], [7.422, 5.812, 22.14], [3.524, 5.428, 18.184], [8.748, 6.168, 18.084], [7.753, 7.561, 23.954], [6.308, 4.062, 22.438], [10.148, 9.311, 21.932], [5.407, 2.235, 17.908], [0.335, 2.24, 18.293], [5.732, 0.372, 16.162], [4.024, 4.946, 16.054], [10.178, 3.862, 12.123], [1.063, 4.669, 13.186], [6.309, 1.054, 11.418], [2.228, 1.997, 15.03], [3.276, 0.79, 16.727], [0.569, 5.022, 16.165], [3.524, 10.15, 10.909], [5.094, 6.656, 15.095], [8.542, 0.668, 16.157], [9.747, 9.394, 16.195], [8.223, 2.41, 18.131], [3.588, 7.399, 19.917], [8.064, 2.258, 11.497], [0.654, 9.162, 18.092], [7.002, 7.609, 16.417], [3.096, 7.898, 16.793], [8.553, 9.198, 18.087], [7.162, 0.488, 18.004], [4.926, 8.724, 16.051], [6.588, 4.847, 16.163]]}, "structure_after_r2SCAN": {"cell_angstrom": [10.5, 10.5, 29.0], "elements": "O Si Si Si O O O Si O O O O O O O Si O O Si Si O O Si O O Si O O Si O Si O Si O Si O O O Si O O O O O Si Si O O O Si O O O O Si O O Si O O O O O Si O Si O Si Si Si O O O O Hf O O O Hf Hf O Hf O Hf Hf O O Hf O O O O Hf O O O O Hf Hf O O O Hf O O Hf O O O O Hf O Hf Hf O O Hf Hf Hf O O O O O O O O O Hf O O Hf Hf Hf Hf O O O O Hf O O O O Sm O Zr Sm Sm O Zr O O O Sm O O O O O O O Sm Sm O", "tags": "000101011001010100111011011100010111100000010000100101010111101011000101121212111112222212121112122222221121222112121211212212111121221211222111111111111111111111111", "positions_angstrom": [[7.743, 0.365, 5.374], [9.655, 6.299, 7.993], [7.18, 1.645, 6.249], [8.354, 6.278, 10.712], [1.966, 5.513, 5.576], [2.283, 3.5, 9.397], [10.245, 7.582, 7.208], [3.197, 8.945, 9.769], [2.342, 3.13, 12.965], [6.762, 8.245, 5.179], [7.498, 1.3, 7.827], [1.656, 1.598, 10.924], [8.402, 5.485, 7.342], [0.197, 3.174, 14.993], [0.429, 5.288, 7.914], [6.638, 6.409, 15.374], [3.124, 0.401, 6.6], [3.268, 7.054, 7.338], [2.84, 7.247, 11.933], [2.84, 1.928, 11.973], [6.896, 7.024, 10.749], [9.973, 4.476, 5.622], [5.316, 7.099, 10.463], [4.458, 6.988, 11.84], [5.882, 6.712, 7.167], [9.062, 6.903, 13.669], [4.977, 9.902, 13.347], [7.071, 10.199, 9.951], [1.796, 0.036, 7.47], [5.55, 1.588, 6.05], [4.544, 6.226, 7.925], [7.587, 6.366, 14.084], [3.195, 3.532, 8.017], [9.231, 6.799, 9.459], [9.032, 3.306, 10.974], [2.664, 0.66, 13.135], [8.214, 4.677, 10.558], [1.057, 1.199, 8.365], [6.973, 10.341, 8.376], [4.412, 6.795, 5.04], [4.245, 4.676, 7.542], [9.366, 8.758, 5.188], [4.045, 2.17, 8.125], [4.841, 5.92, 9.485], [7.913, 9.271, 5.768], [8.308, 4.665, 5.945], [7.144, 5.593, 5.141], [2.264, 9.379, 8.516], [4.37, 2.014, 11.578], [2.872, 6.86, 5.76], [5.365, 10.351, 8.018], [4.723, 8.355, 9.566], [7.734, 9.245, 7.417], [2.332, 7.784, 10.49], [6.051, 6.814, 5.555], [10.097, 2.852, 9.789], [7.751, 3.126, 5.919], [3.535, 9.836, 12.652], [9.168, 6.701, 12.065], [4.283, 2.882, 15.56], [9.364, 8.359, 14.236], [1.903, 3.441, 7.005], [9.176, 4.194, 16.676], [0.908, 4.65, 6.482], [1.936, 5.993, 12.225], [4.667, 1.697, 16.586], [0.64, 10.018, 6.499], [0.274, 8.526, 6.008], [4.538, 0.976, 7.167], [1.117, 2.319, 9.562], [1.712, 7.989, 5.37], [10.161, 5.894, 14.399], [2.076, 5.161, 14.903], [2.016, 5.806, 22.161], [4.629, 2.453, 19.924], [9.989, 2.31, 21.955], [0.683, 0.442, 20.194], [2.017, 9.306, 22.164], [7.541, 4.449, 17.914], [4.639, 5.738, 19.873], [6.018, 5.844, 18.417], [9.798, 5.967, 19.788], [8.604, 4.272, 19.797], [3.482, 9.305, 23.562], [6.147, 0.562, 22.46], [7.262, 2.313, 22.162], [4.734, 5.811, 21.978], [6.147, 7.56, 22.46], [2.928, 9.634, 18.96], [4.777, 0.559, 23.934], [2.793, 2.039, 19.133], [7.593, 4.062, 23.978], [9.776, 9.348, 19.818], [8.588, 0.572, 19.954], [0.661, 0.712, 16.341], [7.259, 9.312, 22.165], [0.718, 5.877, 18.134], [3.482, 2.304, 23.562], [8.739, 2.31, 23.542], [10.031, 7.56, 23.909], [7.591, 0.563, 23.977], [9.988, 5.809, 21.955], [3.481, 5.805, 23.56], [4.734, 9.31, 21.978], [0.566, 4.111, 20.311], [9.666, 2.194, 16.527], [2.334, 7.554, 23.978], [1.916, 3.69, 16.912], [2.334, 4.055, 23.978], [4.778, 7.556, 23.935], [0.902, 0.555, 22.443], [5.65, 9.05, 18.18], [1.982, 3.946, 18.902], [0.902, 4.055, 22.44], [3.423, 4.112, 20.31], [2.334, 0.555, 23.983], [9.466, 2.388, 19.889], [8.739, 5.809, 23.542], [2.114, 7.61, 18.495], [5.92, 3.977, 20.287], [10.033, 4.057, 23.91], [0.685, 7.565, 20.255], [10.03, 0.56, 23.91], [4.778, 4.059, 23.936], [8.61, 7.621, 20.131], [4.735, 2.312, 21.979], [5.544, 0.571, 20.195], [2.72, 8.469, 13.043], [4.602, 9.177, 19.894], [5.951, 7.587, 20.33], [2.017, 2.304, 22.164], [7.181, 7.598, 18.567], [0.902, 7.556, 22.44], [8.738, 9.31, 23.542], [1.674, 0.547, 18.247], [7.261, 5.81, 22.163], [3.264, 5.541, 18.305], [8.581, 6.186, 18.083], [7.592, 7.56, 23.977], [6.147, 4.061, 22.461], [9.987, 9.31, 21.955], [5.306, 2.388, 17.954], [0.247, 2.275, 18.34], [5.702, 0.549, 16.158], [3.953, 5.147, 16.118], [10.018, 3.78, 12.174], [0.95, 4.621, 13.15], [6.277, 0.862, 11.603], [2.168, 2.07, 15.046], [3.254, 0.85, 16.78], [0.466, 5.027, 16.154], [3.539, 9.994, 11.009], [5.092, 6.761, 14.988], [8.476, 0.694, 16.152], [9.647, 9.347, 16.149], [8.155, 2.467, 18.134], [3.465, 7.436, 19.985], [7.97, 2.208, 11.44], [0.565, 9.134, 18.106], [7.013, 7.684, 16.354], [3.032, 7.809, 16.765], [8.452, 9.19, 18.134], [7.054, 0.506, 18.069], [4.799, 8.892, 15.814], [6.562, 4.952, 16.113]]}, "notes_on_the_results": {"known_limit": "Where our DFT code holds a lanthanide's 4f shell in the core, it uses pslibrary's PAW files with an added f projector. That projector was set by agreement with VASP, so a repeat in VASP isn't wholly independent. "}, "run_times": ["melt and quench of 2 cells with the learned potential PET-MAD, 64 runs (165 atoms): 2,221 to 6,675 s each on 4 vCPUs (AMD EPYC, Intel Xeon).", "r²SCAN relaxation in our DFT code, 128 runs (165 atoms): 161 to 1,222 s each on 16 vCPUs (AMD EPYC, Intel Xeon).", "HSE06 single point in our DFT code, 4 runs (165 atoms): 526 to 1,057 s each on 16 vCPUs (AMD EPYC, Intel Xeon)."]}